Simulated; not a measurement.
{"material": "amorphous Hf₂Si₂O₅N₂", "defect": "C in place of O", "method": "These results are calculated by density functional theory, in the hybrid HSE06 unless a key names another functional. The film is modelled by 6 periodic cells, with no surface, which were chosen from 12 for a low energy, a wide gap and few dangling bonds. First the learned potential PET-MAD-S 1.6 quenched them from the melt at about 70 K/ps, with springs to keep hot anions from pairing. r²SCAN then aged each by keeping whichever of over 100 local disturbances lowered it, and r²SCAN+rVV10 relaxed it to zero stress. Plain r²SCAN then relaxed its atoms once more. Each site is a random O atom of a cell. The film only relaxes about the defect, and isn't melted or annealed with it, so an impurity that was there during growth may be bonded otherwise. Our plane-wave PAW DFT code relaxed each charge at fixed volume and spin, first in r²SCAN (500 eV) from distorted starts and from the neighbouring charges' structures, and then in HSE06 (450 eV) from the best of those, at Γ. Spin–orbit coupling and zero-point motion are left out. Charged cells have Kumagai and Oba's correction, and vertical levels that of Gake et al., both in our own code, with the film's dielectric constants from perturbation theory in r²SCAN, at Γ in one to three of its cells.", "known_error": "In our tests, mostly on vacancies, H and main-group guests in oxides and nitrides, a site's thermodynamic level in HSE06 moved by 0.05 eV in VASP at the same structures (root mean square), by 0.2 in a cell four times as large, and by 0.2 with 60% more starts, which moved a mean of six sites by 0.1. Most hardly moved, and a few by 1 eV or more. Those starts moved HSE06's vertical levels by 0.4 eV, and formation energies in both HSE06 and r²SCAN by 0.2, apart from two sites in Si₃N₄. Where we compared them, HSE06's gaps of such cells lay from about 1.5 eV under measured ones (SiO₂ and AlN) to about 1 over (Nb₂O₅), so whether a level near an edge is in a real film's gap isn't settled.", "check_against_measurements": "We found no measured level of an identified defect in an amorphous nitride. In HSE06, eleven vertical levels in amorphous oxides were 0.9 eV from measured absorption, photoemission and detrapping energies (root mean square), which misses our bar of 0.6, though an absorption also has the attraction that these leave out. The error in a change was 1.2 eV, against 2.1 for predicting none. HSE06's thermodynamic levels in two silicate glasses failed against redox potentials in melts: under 80% of pairs were in order, and changes were worse than predicting none. A melt compensates each charge and these cells don't, and the errors follow the defect's charge, by about 1 eV for each unit.", "definitions": "A level is the Fermi level at which two relaxed charges are equal in energy, whatever barrier lies between them. A vertical level keeps the atoms of its first charge, and has no attraction between electron and hole. Each method's edges are its own highest filled and lowest empty levels of the same cell with nothing added. They can be tail states, and they and the film's own traps can lie on the miscoordinated atoms that a fast quench leaves. U is the level at which a charge gains an electron less that at which it loses one. It is given only at sites where every carrier is on or beside the defect, so its mean needn't be the difference of the mean levels. A carrier counts as spread if under about half of it lies in a sphere of 15 atoms' volume. So small a cell can't hold a shallow, hydrogen-like state. A state with no unpaired electron is spin-restricted. Each method has its own state of each charge, which is the lowest that it found, except that one with a spread carrier has to be 0.7 eV lower to count, and one with a carrier trapped elsewhere 0.5 eV. Charges that weren't tried can be lower, as the film itself can trap further carriers. A bond is any contact within 0.45 Å of the covalent radii's sum that no third atom bridges at over 80°. Formation energies have the Fermi level at the method's own valence edge, and exchange atoms with graphite and O₂ molecules. They leave out what the glass itself gained, where undoing the defect shows a gain. An atom's spin or share is that in its Voronoi cell.", "charges_tried": ["+2", "+1", "0", "−1", "−2"], "site": "3 of 6", "place_angstrom": [9.33, 2.32, 4.76], "bonds_of_the_O_that_was_there_in_r2scan": "Si at 1.63, Si at 1.69, Hf at 2.74 Å", "the_host_cells_atoms_by_number_of_bonds_in_r2scan": {"Hf": {"5": 3, "6": 10, "7": 6, "8": 1}, "N": {"3": 8, "4": 12}, "O": {"2": 19, "3": 29, "4": 2}, "Si": {"4": 20}}, "structure_before_relaxing_made_from_the_r2scan_host": {"lattice_angstrom": [[11.173, -0.176, -0.069], [-0.179, 10.905, -0.076], [-0.07, -0.076, 11.481]], "positions_angstrom": {"Hf1": [9.82, 8.28, 0.69], "Hf2": [6.39, 10.63, 3.7], "Hf3": [3.21, 0.43, 2.74], "Hf4": [1.34, 8.07, 3.59], "Hf5": [1.79, 8.19, 10.33], "Hf6": [5.56, 7.29, 6.98], "Hf7": [5.02, 3.92, 2.46], "Hf8": [0.6, 6.17, 7.95], "Hf9": [10.5, 5.46, 2.31], "Hf10": [8.42, 5.91, 7.16], "Hf11": [3.77, 10.14, 5.66], "Hf12": [1.84, 3.45, 2.27], "Hf13": [9.34, 8.34, 8.86], "Hf14": [0.58, 10.73, 4.97], "Hf15": [7.4, 6.37, 3.82], "Hf16": [4.96, 10.08, 8.61], "Hf17": [9.96, 3.58, 8.81], "Hf18": [3.8, 6.68, 1.12], "Hf19": [6.39, 7.44, 10.22], "Hf20": [0.14, 4.32, 5.33], "N21": [3.0, 10.17, 9.88], "N22": [1.26, 10.11, 2.89], "N23": [10.41, 0.23, 6.31], "N24": [4.33, 10.01, 3.67], "N25": [6.77, 5.69, 5.77], "N26": [5.77, 7.52, 0.62], "N27": [3.21, 7.57, 2.92], "N28": [-0.15, 3.75, 3.24], "N29": [8.05, 8.77, 10.76], "N30": [10.16, 4.67, 6.95], "N31": [0.41, 4.94, 9.56], "N32": [5.6, 9.84, 10.6], "N33": [5.9, 3.23, 7.0], "N34": [0.13, 6.4, 4.53], "N35": [2.65, 0.86, 4.87], "N36": [6.21, 8.26, 3.45], "N37": [6.58, 3.26, 1.05], "N38": [10.32, 7.41, 7.2], "N39": [2.17, 6.42, 11.23], "N40": [5.38, 3.5, 9.83], "O41": [4.33, 7.89, 5.35], "O42": [5.39, 3.59, 4.41], "O43": [4.85, 5.0, 0.46], "O44": [5.8, 5.7, 2.91], "O45": [6.05, 0.85, 8.27], "O46": [3.55, 0.02, 7.58], "O47": [10.53, 1.79, 8.65], "O48": [4.35, 5.33, 6.32], "O49": [3.27, 4.53, 8.61], "O50": [7.12, 5.39, 10.91], "O51": [8.28, 7.71, 2.04], "O52": [7.72, 0.86, 0.13], "O53": [3.26, 2.95, 6.56], "O54": [5.73, 0.74, 5.55], "O55": [3.17, 4.92, 2.18], "O56": [9.19, 3.77, 10.67], "O57": [1.89, 7.54, 8.53], "O58": [3.61, 2.39, 2.49], "O59": [2.57, 3.73, 10.94], "O60": [8.31, -0.14, 4.65], "O61": [9.6, 10.22, 8.66], "O62": [3.36, 8.66, 0.29], "O63": [2.17, 3.65, 4.31], "O64": [8.97, 2.17, 2.0], "O65": [6.62, 1.28, 2.65], "O66": [8.96, 6.23, 9.4], "O67": [0.69, 4.64, 0.92], "O68": [8.75, 5.17, 3.04], "O69": [10.76, 0.79, 3.36], "O70": [9.62, 6.13, 0.47], "O71": [10.89, 8.16, 10.39], "O72": [1.35, 1.44, 1.63], "O73": [0.79, 2.49, 5.97], "O74": [1.96, 9.22, 5.37], "O75": [1.73, 5.15, 6.59], "O76": [4.94, 7.91, 8.85], "O77": [6.12, 5.7, 8.39], "O78": [7.99, 1.48, 6.75], "O79": [5.44, 9.36, 6.83], "O80": [8.77, 7.02, 5.28], "O81": [7.54, 7.78, 7.85], "O82": [10.33, 10.18, 1.06], "O83": [6.92, 9.84, 1.54], "O84": [10.72, 8.76, 4.64], "O85": [3.07, 1.92, 9.27], "O86": [7.95, 4.03, 8.35], "O87": [1.12, 0.15, 8.35], "O88": [0.06, 7.61, 2.02], "O89": [4.17, 0.23, 1.01], "Si90": [2.61, 0.43, 8.86], "Si91": [5.66, 4.38, 5.75], "Si92": [6.31, 4.06, 8.46], "Si93": [2.3, 2.42, 5.38], "Si94": [6.02, 4.16, 11.29], "Si95": [10.72, 0.36, 7.96], "Si96": [0.38, 0.22, 2.14], "Si97": [9.03, 0.92, 5.64], "Si98": [1.39, 4.95, 10.96], "Si99": [10.34, 7.39, 5.42], "Si100": [8.78, 5.3, 10.76], "Si101": [3.14, 4.48, 7.02], "Si102": [9.96, 2.28, 3.25], "Si103": [7.15, 10.2, -0.09], "Si104": [4.07, 10.05, -0.21], "Si105": [6.72, 8.21, 1.81], "Si106": [4.5, 8.25, 3.76], "Si107": [7.47, 1.9, 1.4], "Si108": [3.61, 3.38, 9.73], "Si109": [6.37, 1.56, 6.84], "C110": [9.33, 2.32, 4.76]}}, "gap_in_hse06_ev": 4.3, "gap_in_r2scan_ev": 3.34, "levels": [{"charges": "+2/+1", "above_valence_edge_in_hse06_ev": 2.23, "below_conduction_edge_in_hse06_ev": 2.07, "above_valence_edge_in_r2scan_ev": 1.56}, {"charges": "+1/0", "above_valence_edge_in_hse06_ev": 2.23, "below_conduction_edge_in_hse06_ev": 2.07, "above_valence_edge_in_r2scan_ev": 1.64, "notes_on_hse06": ["Here neither charge is the lowest anywhere in the gap."]}, {"charges": "0/−1", "above_valence_edge_in_hse06_ev": 1.93, "below_conduction_edge_in_hse06_ev": 2.37, "above_valence_edge_in_r2scan_ev": 1.1}, {"charges": "−1/−2", "above_valence_edge_in_hse06_ev": 2.65, "below_conduction_edge_in_hse06_ev": 1.65, "above_valence_edge_in_r2scan_ev": 2.02}, {"charges": "+1/−1", "above_valence_edge_in_hse06_ev": 2.08, "below_conduction_edge_in_hse06_ev": 2.22, "above_valence_edge_in_r2scan_ev": 1.37}, {"charges": "+2/−1", "above_valence_edge_in_hse06_ev": 2.13, "below_conduction_edge_in_hse06_ev": 2.17, "above_valence_edge_in_r2scan_ev": 1.43}], "vertical_levels": [{"from_charge": "+2", "to_charge": "+1", "above_valence_edge_in_hse06_ev": 3.61, "below_conduction_edge_in_hse06_ev": 0.69}, {"from_charge": "+1", "to_charge": "+2", "above_valence_edge_in_hse06_ev": 0.71, "below_conduction_edge_in_hse06_ev": 3.59}, {"from_charge": "+1", "to_charge": "0", "above_valence_edge_in_hse06_ev": 3.75, "below_conduction_edge_in_hse06_ev": 0.56}, {"from_charge": "0", "to_charge": "+1", "above_valence_edge_in_hse06_ev": 0.74, "below_conduction_edge_in_hse06_ev": 3.57}, {"from_charge": "−1", "to_charge": "0", "above_valence_edge_in_hse06_ev": 0.21, "below_conduction_edge_in_hse06_ev": 4.1}, {"from_charge": "−1", "to_charge": "−2", "above_valence_edge_in_hse06_ev": 3.97, "below_conduction_edge_in_hse06_ev": 0.33}, {"from_charge": "−2", "to_charge": "−1", "above_valence_edge_in_hse06_ev": 1.67, "below_conduction_edge_in_hse06_ev": 2.64}], "u_by_charge_in_hse06_ev": {"+1": 0.0, "0": -0.3, "−1": 0.72}, "states_in_hse06": [{"charge": "+2", "unpaired_electrons": 0, "carriers": "on or beside the defect", "lowest_of_the_charges_tried_at_fermi_levels": "below 2.13 eV", "formation_energy_in_r2scan_ev": 4.86, "correction_included_in_hse06_ev": 0.56, "bonds_of_the_added_C": "O at 1.22, Si at 1.87, Si at 1.91 Å", "new_bonds_between_anions": ["O73–C110 at 1.22 Å"], "unpaired_electrons_tried_in_either_method": [0, 2], "starts": {"HSE06": 1, "r²SCAN": 12}, "largest_force_ev_per_angstrom": 0.018, "relaxed_positions_of_atoms_that_moved_over_0.15_angstrom": {"Hf9": [10.5, 5.56, 2.15], "Hf14": [0.75, 10.84, 5.0], "Hf20": [0.3, 4.64, 5.23], "N23": [10.62, 0.69, 6.21], "N34": [0.16, 6.55, 4.6], "N35": [2.82, 0.94, 4.87], "O42": [4.8, 3.46, 4.62], "O44": [5.84, 5.4, 3.18], "O47": [10.62, 1.76, 8.79], "O53": [3.12, 2.98, 6.47], "O58": [3.56, 2.38, 2.89], "O60": [8.34, -0.33, 4.84], "O61": [9.61, 10.2, 8.32], "O63": [1.99, 3.58, 4.37], "O64": [9.08, 2.34, 1.68], "O65": [6.9, 1.24, 2.69], "O69": [10.7, 0.98, 3.31], "O73": [-3.39, 3.32, 4.79], "O78": [8.04, 1.34, 6.91], "O84": [10.77, 8.89, 4.81], "Si93": [3.26, 2.61, 4.84], "Si102": [9.89, 2.46, 3.07], "C110": [8.74, 2.4, 4.55]}}, {"charge": "+1", "unpaired_electrons": 1, "carriers": "on or beside the defect", "formation_energy_in_r2scan_ev": 6.42, "correction_included_in_hse06_ev": 0.15, "bonds_of_the_added_C": "O at 1.33, Si at 1.80, Si at 1.84 Å", "new_bonds_between_anions": ["O73–C110 at 1.33 Å"], "atoms_with_most_spin": [{"atom": "C110", "spin": 0.5}, {"atom": "O73", "spin": 0.23, "from_the_added_atom_angstrom": 1.3, "bonds": "C at 1.33, Hf at 2.19, Hf at 2.86 Å"}], "unpaired_electrons_tried_in_either_method": [1, 3], "starts": {"HSE06": 1, "r²SCAN": 25}, "largest_force_ev_per_angstrom": 0.035, "relaxed_positions_of_atoms_that_moved_over_0.15_angstrom": {"Hf9": [10.46, 5.55, 2.16], "Hf20": [0.03, 4.47, 5.23], "N23": [10.64, 0.59, 6.25], "N28": [-0.17, 3.89, 3.07], "N30": [10.28, 4.68, 7.1], "N36": [6.23, 8.11, 3.44], "O42": [4.74, 3.46, 4.61], "O44": [5.81, 5.37, 3.18], "O53": [3.08, 2.93, 6.44], "O58": [3.52, 2.35, 2.92], "O61": [9.57, 10.21, 8.39], "O63": [1.85, 3.47, 4.36], "O64": [9.03, 2.22, 1.79], "O68": [8.68, 5.25, 2.76], "O70": [9.63, 6.24, 0.35], "O73": [-2.12, 4.03, 5.18], "O78": [8.03, 1.38, 6.9], "Si91": [5.52, 4.36, 5.81], "Si93": [3.18, 2.57, 4.81], "Si102": [9.95, 2.39, 3.1], "C110": [9.24, 2.59, 4.74]}}, {"charge": "0", "unpaired_electrons": 0, "carriers": "on or beside the defect", "formation_energy_in_r2scan_ev": 8.05, "bonds_of_the_added_C": "O at 1.44, Si at 1.79, Si at 1.82, Hf at 2.28 Å", "new_bonds_between_anions": ["O73–C110 at 1.44 Å"], "other_minima": [{"uncorrected_energy_over_this_in_hse06_ev": 0.48, "unpaired_electrons": 2}], "unpaired_electrons_tried_in_either_method": [0, 2], "starts": {"HSE06": 2, "r²SCAN": 20}, "largest_force_ev_per_angstrom": 0.024, "relaxed_positions_of_atoms_that_moved_over_0.15_angstrom": {"Hf1": [9.82, 8.39, 0.57], "Hf2": [6.56, 10.63, 3.77], "Hf3": [3.24, 0.27, 2.82], "Hf7": [4.9, 3.84, 2.4], "Hf9": [10.5, 5.6, 2.21], "Hf10": [8.61, 5.54, 6.77], "Hf12": [1.68, 3.44, 2.21], "Hf13": [9.29, 8.24, 8.67], "Hf14": [0.72, 10.8, 4.99], "Hf19": [6.54, 7.27, 10.21], "Hf20": [0.06, 4.38, 5.2], "N23": [10.66, 0.63, 6.27], "N24": [4.48, 9.97, 3.68], "N28": [-0.16, 3.93, 3.04], "N30": [10.38, 4.49, 7.13], "N32": [5.49, 10.05, 10.7], "N35": [2.82, 0.86, 4.9], "N36": [6.25, 8.07, 3.4], "N37": [6.42, 3.12, 1.04], "N38": [10.31, 7.21, 7.12], "O42": [4.74, 3.43, 4.61], "O44": [5.78, 5.34, 3.15], "O47": [10.54, 1.67, 8.86], "O49": [3.14, 4.43, 8.56], "O50": [7.09, 5.28, 11.02], "O51": [8.34, 7.82, 1.93], "O53": [3.09, 2.92, 6.44], "O58": [3.5, 2.33, 2.94], "O60": [8.43, 0.08, 4.75], "O61": [9.6, 10.09, 8.29], "O63": [1.84, 3.42, 4.36], "O66": [8.66, 6.41, 9.58], "O68": [8.67, 5.26, 2.65], "O69": [10.75, 0.98, 3.36], "O70": [9.7, 6.24, 0.39], "O73": [-2.21, 4.36, 5.16], "O76": [5.15, 7.96, 8.94], "O77": [5.97, 5.69, 8.49], "O78": [8.07, 1.49, 6.91], "O81": [7.61, 7.6, 7.6], "O84": [10.77, 8.83, 4.76], "O88": [0.11, 7.75, 1.95], "O89": [3.97, 0.41, 0.99], "Si91": [5.52, 4.34, 5.79], "Si93": [3.18, 2.54, 4.81], "Si97": [9.13, 1.23, 5.71], "Si102": [9.91, 2.48, 3.2], "C110": [9.43, 2.83, 4.89]}}, {"charge": "−1", "unpaired_electrons": 1, "carriers": "on or beside the defect", "lowest_of_the_charges_tried_at_fermi_levels": "above 2.13 eV and below 2.65 eV", "formation_energy_in_r2scan_ev": 9.15, "correction_included_in_hse06_ev": 0.13, "bonds_of_the_added_C": "Si at 1.78, Si at 1.82, Hf at 2.30 Å", "atoms_with_most_spin": [{"atom": "C110", "spin": 0.78}], "unpaired_electrons_tried_in_either_method": [1], "starts": {"HSE06": 1, "r²SCAN": 24}, "largest_force_ev_per_angstrom": 0.031, "relaxed_positions_of_atoms_that_moved_over_0.15_angstrom": {"Hf20": [0.0, 4.18, 5.31], "O78": [7.94, 1.33, 6.88], "C110": [9.44, 2.53, 4.92]}}, {"charge": "−2", "unpaired_electrons": 0, "lowest_of_the_charges_tried_at_fermi_levels": "above 2.65 eV", "formation_energy_in_r2scan_ev": 11.17, "correction_included_in_hse06_ev": 0.36, "bonds_of_the_added_C": "Si at 1.73, Si at 1.76, Hf at 2.12 Å", "unpaired_electrons_tried_in_either_method": [0], "starts": {"HSE06": 1, "r²SCAN": 10}, "largest_force_ev_per_angstrom": 0.03, "relaxed_positions_of_atoms_that_moved_over_0.15_angstrom": {"Hf2": [6.54, 10.6, 3.81], "Hf6": [5.45, 7.18, 7.03], "Hf7": [5.0, 3.91, 2.61], "Hf12": [1.73, 3.47, 2.14], "Hf15": [7.17, 6.07, 3.94], "Hf20": [-0.01, 4.35, 5.19], "N23": [10.66, 0.45, 6.29], "N25": [6.64, 5.72, 5.98], "N28": [-0.17, 3.91, 2.98], "N34": [-0.02, 6.46, 4.43], "O42": [4.37, 3.33, 4.72], "O43": [4.8, 4.89, 0.56], "O44": [5.39, 5.88, 2.88], "O51": [8.42, 7.91, 1.94], "O53": [2.81, 2.9, 6.67], "O60": [8.44, 0.05, 4.73], "O61": [9.58, 10.29, 8.53], "O63": [1.75, 3.35, 4.37], "O68": [8.62, 5.32, 2.87], "O69": [10.86, 0.89, 3.29], "O72": [1.39, 1.46, 1.48], "O73": [-4.72, 4.25, 4.27], "O77": [5.94, 5.69, 8.52], "O78": [8.08, 1.42, 6.9], "O87": [1.13, 0.13, 8.53], "O88": [0.15, 7.67, 1.9], "Si91": [5.6, 4.25, 5.66], "Si93": [2.97, 2.53, 5.08], "Si97": [9.18, 1.19, 5.69], "Si99": [10.22, 7.43, 5.33], "C110": [9.61, 2.73, 4.96]}}]}